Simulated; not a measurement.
{"formula": "Sn3(PO4)F3", "space_group": "R3", "property": "surface energy and band edges", "of": {"face": "(1 0 -1 0)", "terminations": ["Sn, with F at 0.37 Å, O at 1.00 Å, half a plane of F at 1.75 Å and PO at 2.46 Å beneath it as cut", "half a plane of F, with 2 Sn at 1.57 Å and O at 1.91 Å beneath it as cut"]}, "method": {"name": "r²SCAN on a slab", "program": "dft"}, "notes": ["The cut isn't flat, but goes round some atoms.", "The cut breaks 7.2 Sn–F (2.25 Å) bonds per nm², for the two new faces together.", "The slab's two sides differ, so its energy and stress are their means, and any pair of numbers is in the order of the terminations.", "The slab is bare and stoichiometric. A learned potential (PET-OMat) chose its cut and starting positions, from which r²SCAN relaxed it, with its middle held.", "The values leave out spin–orbit coupling.", "The remaining notes are on the crystal's structure and ground state.", "The gap in r²SCAN is typically 20 to 30% too narrow, by our tests."], "caution": "Some of these results are doubtful; see the notes after them.", "values": {"mean_surface_energy_J_per_m2": null, "ionisation_energy_eV": null, "electron_affinity_eV": null}, "structure": {"cell": {"a": 11.953, "c": 4.64}, "sites": [["Sn", "9b", 0.0962, 0.5488, 0], ["P", "3a", 0, 0, 0.8362], ["O", "3a", 0, 0, 0.5008], ["O", "9b", 0.0853, 0.9447, 0.9357], ["F", "9b", 0.1315, 0.3966, 0.055]], "relaxed_in": "r²SCAN", "starting_structure": "a measured one from the Crystallography Open Database", "slab": {"atoms": 55, "thickness_A": 17.3, "surface_cell": {"a": 4.64, "b": 11.95, "gamma": 90.0}}}, "ground_state": {"method": "r²SCAN", "program": "dft", "energy_above_hull_meV_per_atom": 0, "magnetic_order": "none"}, "notes_on_the_results": {"notes": ["More than 3.5 Å below the face, neighbouring atoms move 0.6 Å against each other as the slab relaxes, so it may no longer be a piece of this crystal. So its figures are unreliable, and none is given as a value."], "on_the_method": {"known_error": "None applies, since it gives no value."}}, "run_times": {"this_property": ["The learned potential PET-OMat, first guess at the structure, which DFT may not use (11 atoms): 11 s on 4 vCPUs (AMD EPYC).", "The learned potential PET-OMat, screening and relaxations of candidate slabs, 4 runs (at most 128 atoms): from 83 s (1 face) to 7.3 min (13 faces) on 16 vCPUs, summing to 13 min.", "r²SCAN single point, 9 runs: from 22 s (33 atoms, 15 k-points, cell with vacuum) to 3.2 min (55 atoms, 64 k-points, cell with vacuum) on 16 vCPUs (AMD EPYC), summing to 7.7 min.", "r²SCAN single point, 6 runs: from 15 s (11 atoms, 63 k-points) to 37 s (22 atoms, 15 k-points, cell with vacuum) on 4 vCPUs (AMD EPYC), summing to 2.0 min.", "r²SCAN relaxation in a fixed cell, 4 runs (cell with vacuum): from 27 s (22 atoms, 12 k-points, 7 steps) to 1.9 min (55 atoms, 8 k-points, 11 steps) on 16 vCPUs (AMD EPYC), summing to 3.6 min.", "r²SCAN single point with band energies, 2 runs (cell with vacuum): 50 s (33 atoms, 15 k-points, bands at 29 k-points) and 79 s (55 atoms, 10 k-points, bands at 22 k-points) on 16 vCPUs (AMD EPYC).", "r²SCAN single point with band energies, 2 runs (11 atoms, bands at 1 k-point): 8 s (32 k-points) and 13 s (54 k-points) on 4 vCPUs (AMD EPYC).", "HSE06 single point with band energies (11 atoms, 32 k-points, bands at 5 k-points): 20 s on 16 vCPUs (AMD EPYC).", "HSE06 single point (22 atoms, 6 k-points, cell with vacuum): 2.6 min on 16 vCPUs (AMD EPYC).", "Together these used 8.0 vCPU-hours.", "These runs were for 4 cuts of its faces together."]}}